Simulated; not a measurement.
{"formula": "Ta2CuSi", "space_group": "Amm2", "property": "Bader charges", "method": {"name": "r²SCAN, with Bader's analysis of the density", "program": "our DFT code", "known_error": "In our tests on over 100 crystals, our DFT code's and VASP's mean charges of an element differed by 0.01 e in the median, and by about 0.3 e at most, in perchlorates, where our DFT code's match a calculation with all the electrons."}, "notes": ["Sites are numbered by element in the order of the structure's list, and are given only where an element's atoms differ by 0.05 e or more.", "A Bader charge is not an oxidation state: in a salt it's usually smaller, and in an alloy it also counts how the atoms share the space.", "Our own script averages the atoms' charges, and gives any maximum of the density on a bond between two like atoms of a non-metal or metalloid to those atoms.", "Electrons between the atoms, as in an electride, count as an atom's unless the density has a maximum there.", "The values leave out spin–orbit coupling."], "values": {"mean_charges_e": {"Ta": 1.01, "Cu": -1.09, "Si": -0.93}, "charges_of_unlike_sites_e": {"Ta1": 0.95, "Ta2": 1.07}, "mean_basin_volumes_Å3": {"Ta": 15.1, "Cu": 14.1, "Si": 15.7}}, "structure": {"cell": {"a": 3.609, "b": 3.435, "c": 9.662}, "sites": [["Ta", "2a", 0, 0, 0], ["Ta", "2b", 0.5, 0, 0.3153], ["Cu", "2a", 0, 0, 0.7296], ["Si", "2b", 0.5, 0, 0.5888]], "relaxed_in": "r²SCAN", "starting_structure": "a calculated one from the Alexandria database"}, "ground_state": {"method": "r²SCAN", "program": "our DFT code", "energy_above_hull_meV_per_atom": 91, "magnetic_order": "none"}, "run_times": {"this_property": ["Our DFT code, r²SCAN single point with Bader charges (4 atoms, 3,600 k-points): 31 s on 4 vCPUs (AMD EPYC)."]}}